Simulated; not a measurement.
{"material": "amorphous Si₄₅As₂₅Se₃₀", "nominal_atomic_percent": {"As": 25.0, "Se": 30.0, "Si": 45.0}, "how_its_cells_were_made": "A learned potential (a NEP) cooled 6 melts of about 100 atoms (starting temperature 1200 K) at 0.7 K/ps, under 0.3 GPa, and another, PET-MAD, annealed them. VASP, in r²SCAN+rVV10 without spin, then relaxed each glass's atoms and volume at 0 K. The melts were cooled under a load, which was chosen to bring six trial glasses near their measured densities. So fast a quench leaves more disorder than a real glass has, and the composition may really crystallise or unmix.", "cell": "Number 6 of 6. One cell's values scatter about the glass's.", "atoms_in_the_cell": {"As": 26, "Se": 31, "Si": 46}, "structure": {"method": "A learned potential's quench, last relaxed in r²SCAN+rVV10 by our DFT code.", "cubic_cell_side_angstrom": 13.835, "positions_angstrom": {"As": [[0.82, 0.22, 2.64], [0.07, 11.42, 12.32], [4.1, 1.6, 4.6], [3.48, 13.62, 13.59], [4.49, 1.05, 1.68], [1.93, 8.72, 1.06], [13.7, 4.37, 9.53], [8.71, 0.83, 9.0], [10.65, 12.39, 6.28], [10.78, 10.15, 1.1], [0.53, 9.24, 9.05], [7.7, 12.44, 1.44], [6.53, 2.43, 1.68], [12.59, 4.49, 7.34], [5.76, 2.38, 11.7], [7.48, 2.21, 7.14], [9.54, 1.18, 3.7], [12.04, 8.92, 2.92], [8.89, 9.41, 7.6], [5.61, 13.58, 4.96], [11.03, 9.92, 6.35], [10.48, 13.06, 12.79], [9.39, 3.59, 13.01], [2.82, 6.34, 10.77], [13.76, 11.39, 5.55], [2.58, 2.41, 11.41]], "Se": [[4.5, 10.42, 8.23], [1.57, 6.5, 7.09], [7.51, 12.64, 8.62], [8.62, 4.34, 3.08], [11.94, 2.86, 1.9], [8.7, 9.85, 12.12], [12.9, 0.77, 10.52], [3.78, 0.22, 8.5], [5.28, 7.77, 2.52], [7.27, 7.03, 0.03], [13.72, 5.8, 3.3], [1.7, 1.4, 13.38], [3.25, 3.41, 7.34], [11.13, 2.6, 7.75], [2.21, 11.93, 11.3], [5.88, 4.0, 9.88], [8.52, 5.42, 8.06], [10.59, 6.45, 1.05], [0.14, 4.59, 13.07], [5.0, 9.95, 13.03], [2.14, 8.69, 4.55], [6.56, 12.88, 11.79], [5.36, 7.52, 6.13], [12.2, 8.02, 12.14], [8.23, 9.63, 3.74], [3.7, 4.91, 0.35], [11.3, 7.49, 8.95], [11.26, 11.46, 9.76], [6.39, 7.74, 10.28], [3.42, 5.1, 4.04], [10.38, 6.91, 5.13]], "Si": [[5.64, 13.0, 2.62], [12.93, 13.24, 6.84], [7.77, 0.66, 5.31], [13.82, 6.89, 13.36], [4.17, 9.38, 1.28], [13.81, 3.37, 5.61], [3.94, 7.32, 4.33], [5.2, 5.9, 10.98], [2.19, 12.09, 5.61], [0.93, 10.79, 0.59], [7.59, 10.36, 5.82], [12.74, 7.05, 1.62], [6.76, 8.66, 12.37], [2.07, 5.04, 8.85], [1.97, 1.54, 7.97], [9.7, 7.2, 7.29], [6.99, 3.48, 13.41], [0.75, 2.21, 9.86], [2.24, 12.49, 1.48], [13.03, 12.5, 3.52], [13.07, 12.77, 9.14], [2.12, 0.35, 4.63], [8.42, 12.03, 12.85], [10.18, 4.66, 4.75], [1.98, 4.66, 5.78], [10.17, 4.23, 1.34], [8.25, 12.54, 6.48], [9.23, 1.19, 13.16], [1.21, 11.5, 9.29], [2.3, 4.6, 12.33], [8.32, 0.89, 1.51], [7.67, 1.01, 11.33], [4.02, 11.34, 2.51], [0.25, 9.19, 11.49], [9.35, 3.68, 6.78], [12.05, 9.64, 8.53], [5.29, 9.84, 6.12], [2.92, 12.04, 7.82], [5.74, 5.44, 13.22], [1.95, 7.97, 12.64], [3.56, 10.5, 4.62], [9.43, 11.3, 2.7], [0.55, 1.17, 6.14], [12.35, 4.05, 3.84], [10.69, 12.89, 3.95], [12.88, 10.84, 1.91]]}}, "density": {"method": "The volume that VASP's r²SCAN+rVV10 gave after the learned potential's quench.", "known_error": "It was about 4% under the measured density in 32 chalcogenide glasses and films.", "g_per_cm3": 3.57}, "thermal_conductivity": {"method": "Calculated by the harmonic theory of Allen and Feldman, in r²SCAN+rVV10 without spin, by our plane-wave PAW DFT code. That relaxed the cell's atoms again at its volume, to 0.003 eV/Å, and found its force constants by perturbation theory, at 300 eV and Γ. They were interpolated to 4×4×4 wavevectors. The long-ranged forces of the Born charges are left out in this cell, where the filled and empty levels at that k-point, which may be a defect's, lie within 0.5 eV, and the levels there are smeared by 0.05 eV. A mode's diffusivity sums its couplings to the others by the heat flux, and we gave that sum's delta function a Gaussian's standard deviation of 0.61 meV, which is four spacings of the lower half of the modes. The modes have Bose–Einstein statistics, and the structure is frozen at every temperature. Anharmonicity, the long free paths of sound waves, any electrons' heat and a film's interfaces are left out.", "known_error": "It usually reads low, and it failed its check on changes. For about 35 chalcogenide glasses and films at room temperature, it gave a median of about 0.75 of the measured value, and 0.6 to 1.15 for eight in ten. Most bulk selenides read about 0.7, as did Ge₂Sb₂Te₅, the best-measured film, while one laboratory's films and two Te-rich glasses mostly read high. It followed the changes among bulk Ge–Ga–Se glasses, but among like tellurides it did worse than assuming none. Other temperatures are unchecked, and many such glasses soften or crystallise below 600 K.", "at_300_k_w_per_m_k": 0.218, "along_x_y_and_z_at_300_k_w_per_m_k": [0.206, 0.243, 0.207], "by_temperature_w_per_m_k": {"100 K": 0.179, "150 K": 0.199, "200 K": 0.209, "250 K": 0.215, "300 K": 0.218, "400 K": 0.222, "500 K": 0.224, "600 K": 0.225}}, "run_times": ["r²SCAN+rVV10 relaxation, perturbation theory and Allen–Feldman sums in our DFT code (103 atoms): 717 s on 16 vCPUs (AMD EPYC)."]}